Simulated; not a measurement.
{"property": "core-level binding energies and their shifts (XPS)", "surface": "bare Pd(111)", "species": "B2H6 (diborane), after a reaction on the surface. It is split into B2H5 (bonded to the surface's Pd) and H (bonded to the surface's Pd). Within the adsorbate 2 B–H bonds opened.", "structure_from": "r²SCAN+rVV10 in our DFT code relaxed it, after a search with a learned potential. That search was for the whole adsorbate and met this product on the way, so other products may lie lower, and the barrier to it wasn't calculated. In that functional it lies at -2.30 eV from the clean slab and the free adsorbate.", "series": ["Core levels of the products of the adsorption of B2H6 on the close-packed faces of bare metals, changing the metal"], "slab": "The slab was cut from the bulk crystal, with 4 atomic layers. The lowest 2 are held at the bulk's places. Here its cell has 64 Pd, 2 B and 6 H in all, on 1.05 nm², which makes 0.95 of the added species per nm².", "definition": "A binding energy is the energy that takes one electron out of that atom's core shell, with the other electrons relaxed and the nuclei held, as in the main line of an X-ray photoelectron spectrum (XPS). It counts from the Fermi level. For a shift from a gas, the clean face's work function is added. A shift is this line less the other, so that a positive one is a higher binding energy. Its initial-state part is the change in the depth of the shell's Kohn–Sham level without a hole, and its final-state part is the rest, which is negative where the hole is better screened. Satellites, multiplets and vibrations are left out.", "method": "Plane-wave PAW DFT in VASP 6.6.1, in r²SCAN, RPBE and PBEsol, all on that one structure, with a cutoff of 450 eV, real-space projectors, Gaussian smearing of 0.15 eV, a shifted 3×3 mesh, and the Coulomb kernel cut off across the vacuum. The PAW files are Pd, B and H. Each energy is the difference of two self-consistent total energies, with and without the hole (ΔSCF). The hole is spherical and has no spin, and the rest of the core is frozen. The runs have no spin. The electron goes to the Fermi level. Our own classical correction, for a charge and its mirror image with the calculated dipole, takes out the repulsion of the hole's periodic images. Charges are Bader's, from critic2, and count the hole's own. They're only a rough guide to a shift, since a hole makes its atom's basin swell, and the border between two atoms of one element moves easily. So a species' gain of Bader electrons overstates what the hole draws from the slab, most of all where its atom is bonded to the surface. A bond here is a distance within about 0.4 Å of the sum of two covalent radii.", "scale": "The calculation gives only differences, so each functional is made to match one measured line of each element, which no shift depends on: B 1s at 199.98 eV in BCl3 gas (as given by Beach, 1985); Pd 3d5/2 at 335.08 eV from the Fermi level in palladium (as given by NIST Technical Note 1289).", "known_errors": "Our lab check was on faces of metals, clean and with atoms or small molecules. r²SCAN missed 19 measured shifts of the substrate's own top atoms by 0.07 eV on average, or 20% of their mean size (RPBE by 0.06 eV and PBEsol by 0.06 eV), and by 0.1 at most, and had the right sign in 15 of the 15 of 0.2 eV or more. It missed 34 binding energies by 0.20 eV on average, or 0.05% (RPBE by 0.26 eV and PBEsol by 0.27 eV), and by 0.7 at most. In a change of those from one species or surface to another it missed by 0.29 eV, or 23% of the changes' mean size. That met our own marks. It had no case like this one, with such a species on this sort of substrate, so these values' errors may be larger. On the molecules by which we chose the PAW files, r²SCAN's shifts differed on average from those of all-electron PySCF, whose whole core relaxes, by 0.10 eV for B (3%; 5 molecules; 0.12 eV in the final-state part alone) and 0.12 eV for Pd (in a shift of only 0.0; 2 molecules; 0.01 eV in the final-state part alone). In tests on Al, Cu or Ru, a line moved by 0.02 eV on average and 0.07 at most with the holes twice as far apart, at the same coverage (6 holes, in PBEsol); by 0.01 eV on average and 0.02 at most with a finer k-mesh (6 holes, in PBEsol); by 0.04 eV on average and 0.14 at most with a cutoff of 600 eV and exact projectors (6 holes, in r²SCAN). At the top of a tall species the holes' distance moved one by 0.11 eV. No thicker slab of a metal was tested. No shift of a surface species from a free molecule was checked against measurements, and such a one also has the error of the face's vacuum level. The lines are for this coverage, and include the field of the species in the other cells. In three PBEsol tests outside metals, a quarter of the coverage moved a line by 0.14 to 0.37 eV, or 14 to 27% of the species' change to the vacuum level. A line also depends on its structure: bonds 0.02 Å shorter moved one molecule's Hf 4f by 0.22 eV.", "substrate": {"about": "Its own lines are of a hole in a supercell of 64 atoms of the bulk crystal, at the slab's calculated lattice. The scales' crystals have lattices of their own, so even a pure metal's line can differ a little from the one that sets its scale.", "binding_energy_eV": {"Pd 3d5/2": {"r²SCAN": 335.09, "RPBE": 335.09, "PBEsol": 335.09}}, "clean_face's_work_function_eV": {"r²SCAN": 5.28, "RPBE": 5.08, "PBEsol": 5.4}, "work_function_with_the_species_in_r²SCAN_eV": 5.11}, "lines": [{"line": "B 1s", "atom": "B1", "which_is": "B in B2H5, bonded to 3 H and B, and to 2 Pd of the surface", "atoms_like_it_with_itself": 2, "bond_lengths_ang": {"H": [1.21, 1.33, 1.33], "B": [1.87], "surface Pd": [2.16, 2.22]}, "height_over_the_clean_face's_outermost_heavy_atom_ang": 1.7, "binding_energy_eV": {"r²SCAN": 188.7, "RPBE": 189.09, "PBEsol": 188.98}, "shifts": [{"from": "free B2H6's B bonded to 4 H and B", "eV": {"r²SCAN": -2.82, "RPBE": -2.94, "PBEsol": -2.64}, "initial-state_part_in_r²SCAN_eV": 1.04, "final-state_part_in_r²SCAN_eV": -3.86}], "in_r²SCAN": {"bader_charge_without_and_with_the_hole_e": [1.32, -0.32], "species'_gain_of_bader_electrons_with_the_hole": 1.02, "correction_for_the_hole's_images_already_included_eV": -0.01}}, {"line": "Pd 3d5/2", "atom": "Pd2", "which_is": "surface Pd bonded to H and 9 Pd, and to 2 B of the species", "atoms_like_it_with_itself": 1, "bond_lengths_ang": {"H": [1.89], "Pd": "2.77 to 2.80", "species B": [2.16, 2.16]}, "height_over_the_clean_face's_outermost_heavy_atom_ang": 0.1, "binding_energy_eV": {"r²SCAN": 336.19, "RPBE": 336.1, "PBEsol": 336.05}, "shifts": [{"from": "the substrate's own line", "eV": {"r²SCAN": 1.11, "RPBE": 1.02, "PBEsol": 0.96}, "initial-state_part_in_r²SCAN_eV": 0.66, "final-state_part_in_r²SCAN_eV": 0.45}], "in_r²SCAN": {"bader_charge_without_and_with_the_hole_e": [-0.07, 0.13], "correction_for_the_hole's_images_already_included_eV": 0.0}}, {"line": "Pd 3d5/2", "atom": "Pd3", "which_is": "surface Pd bonded to H and 9 Pd", "atoms_like_it_with_itself": 2, "bond_lengths_ang": {"H": [1.76], "Pd": "2.69 to 2.81"}, "height_over_the_clean_face's_outermost_heavy_atom_ang": 0.0, "binding_energy_eV": {"r²SCAN": 335.13, "RPBE": 335.09, "PBEsol": 335.06}, "shifts": [{"from": "the substrate's own line", "eV": {"r²SCAN": 0.04, "RPBE": 0.0, "PBEsol": -0.02}, "initial-state_part_in_r²SCAN_eV": -0.26, "final-state_part_in_r²SCAN_eV": 0.3}], "in_r²SCAN": {"bader_charge_without_and_with_the_hole_e": [0.0, 0.19], "correction_for_the_hole's_images_already_included_eV": 0.0}}, {"line": "Pd 3d5/2", "atom": "Pd4", "which_is": "surface Pd bonded to H and 9 Pd, and to B of the species", "atoms_like_it_with_itself": 2, "bond_lengths_ang": {"H": [1.72], "Pd": "2.71 to 2.82", "species B": [2.22]}, "height_over_the_clean_face's_outermost_heavy_atom_ang": 0.1, "binding_energy_eV": {"r²SCAN": 335.66, "RPBE": 335.6, "PBEsol": 335.59}, "shifts": [{"from": "the substrate's own line", "eV": {"r²SCAN": 0.58, "RPBE": 0.52, "PBEsol": 0.51}, "initial-state_part_in_r²SCAN_eV": 0.44, "final-state_part_in_r²SCAN_eV": 0.14}], "in_r²SCAN": {"bader_charge_without_and_with_the_hole_e": [0.02, 0.19], "correction_for_the_hole's_images_already_included_eV": 0.0}}], "agreement_of_the_functionals": {"shifts_whose_sign_they_agree_on": 3, "shifts_whose_sign_they_disagree_on": 0, "other_shifts_within_0.1_eV_of_zero_in_one_or_more": 1, "their_mean_span": "0.15 eV, or 13% of the shifts' mean size"}, "clean_face's_top_atoms'_binding_energies_in_r²SCAN_eV": ["Pd bonded to 9 Pd, 0.0 Å deep: 334.83", "Pd bonded to 12 Pd, 2.2 Å deep: 335.02"], "structure": {"about": "In Å, with z along the outward normal. The atoms with lines are numbered, and the rest of the species and the slab's nearest atoms follow.", "cell_ang": [[11.004, 0.0, 0.0], [-5.502, 9.529, 0.0], [0.0, 0.0, 20.0]], "atoms": ["B1 0.00 0.00 0.00", "Pd2 -1.35 0.28 -1.66", "Pd3 6.85 0.29 -1.68", "Pd4 1.44 0.29 -1.66", "B -0.94 1.62 -0.01", "H -0.17 2.71 0.03", "H -1.94 1.87 0.61", "H -0.29 -0.98 0.63", "H -0.24 0.95 0.90", "H 1.33 0.12 0.04", "Pd 0.05 2.71 -1.67", "H 8.15 -0.58 -0.90", "Pd -2.77 2.68 -1.67", "Pd 0.02 -2.14 -1.68", "Pd 4.15 0.28 -1.70", "Pd 5.52 2.67 -1.71", "Pd 2.74 1.06 -3.94", "Pd 2.77 -2.12 -1.71", "Pd 5.50 1.06 -3.97", "Pd 5.49 -2.11 -1.71", "Pd 8.25 1.06 -3.94", "Pd 0.00 1.07 -3.95", "Pd 2.82 2.69 -1.71", "Pd 6.87 -1.32 -3.96", "Pd -1.38 -1.31 -3.94", "Pd 1.37 -1.32 -3.96", "Pd -2.75 -2.14 -1.69", "Pd 4.13 -4.47 -1.72", "Pd -4.10 -4.47 -1.72"]}, "run_times": ["the ground state of a slab in VASP, in PBEsol and then RPBE and then r²SCAN (72 atoms): 1,650 s on 16 vCPUs (AMD EPYC).", "a core hole of a slab in VASP, in PBEsol and then RPBE and then r²SCAN, 4 runs (72 atoms): 1,327 to 1,992 s each on 16 vCPUs (AMD EPYC, Intel Xeon)."]}